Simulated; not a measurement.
{"formula": "GeSiS3", "space_group": "P2_1/c", "property": "Seebeck coefficient against doping and temperature", "of": {"carriers": "electrons"}, "method": {"name": "Boltzmann equation at a constant relaxation time, on HSE06's bands with spin–orbit coupling, as our own script fitted them to its levels and r²SCAN's", "program": "The DFT code and BoltzTraP2 26.3.1", "known_error": "In our only tests with gaps over 1 eV in r²SCAN, on three oxides and TiCoSb, whose gaps reach 2.2 eV, it fell short of all 14 measured coefficients, typically by a third. Our checks add no k-points between the lines that a note describes, so a value can occasionally be off by several times what they show, above all where many bands cross near an edge, as in a supercell."}, "notes": ["Each mass is that of one parabolic band with as many electrons and the same conductivity or Seebeck coefficient.", "The values without an axis are for grains of all orientations side by side. In so low a symmetry the axes are the conductivity's principal ones, which are found anew at each doping and temperature.", "While one sign of carrier conducts, the coefficient depends on how the relaxation time changes with energy, and not on its length. The second set of values has scattering in proportion to the density of states, which in doped crystals missed measurements by more, nearly always falling short, and sometimes had the wrong sign.", "The highest power factor is sought among the dopings of 10¹⁷ to 10²¹ per cm³ that give the coefficient the carriers' own sign, and leave the Fermi level within 0.5 eV of the gap.", "Doping only moves the Fermi level in the static crystal's bands, which is crude at 10²¹ per cm³. Phonon drag and polarons are left out, and whether the crystal can be so doped or so heated isn't calculated.", "The remaining notes are on the crystal's structure and ground state.", "The gap in r²SCAN+rVV10 is typically 20 to 30% too narrow, by our tests."], "structure": {"cell": {"a": 7.05, "b": 10.491, "c": 6.562, "beta": 107.14}, "sites": [["Ge", "4e", 0.1244, 0.0429, 0.2774], ["Si", "4e", 0.3083, 0.7245, 0.4861], ["S", "4e", 0.0492, 0.664, 0.9], ["S", "4e", 0.2169, 0.5296, 0.4398], ["S", "4e", 0.5084, 0.7355, 0.8039]], "relaxed_in": "r²SCAN+rVV10", "starting_structure": "a calculated one from the Alexandria database"}, "values": {"net_doping_per_cm3": [1e+18, 1e+19, 1e+20, 1e+21], "seebeck_coefficient_microvolt_per_K": {"300 K": [-424, -232, -83, -19], "600 K": [-520, -324, -148, -43], "900 K": [-580, -383, -198, -69]}, "seebeck_coefficient_with_scattering_by_density_of_states_microvolt_per_K": {"300 K": [-375, -185, -47, 23], "600 K": [-462, -266, -93, 30], "900 K": [-514, -317, -131, 18]}, "seebeck_coefficient_by_axis_microvolt_per_K": {"best conducting": {"300 K": [-421, -229, -87, -24], "600 K": [-526, -331, -155, -51], "900 K": [-589, -392, -206, -77]}, "second": {"300 K": [-428, -236, -80, -18], "600 K": [-516, -320, -144, -41], "900 K": [-576, -379, -194, -67]}, "third": {"300 K": [-423, -231, -80, -8], "600 K": [-516, -320, -142, -28], "900 K": [-572, -375, -189, -56]}}, "conductivity_over_relaxation_time_1e18_per_ohm_m_s": {"300 K": [0.046, 0.46, 4.2, 26], "600 K": [0.043, 0.42, 3.9, 23], "900 K": [0.038, 0.37, 3.5, 20]}, "conductivity_over_relaxation_time_by_axis_1e18_per_ohm_m_s": {"best conducting": {"300 K": [0.052, 0.51, 4.8, 34], "600 K": [0.049, 0.48, 4.7, 31], "900 K": [0.045, 0.44, 4.2, 28]}, "second": {"300 K": [0.051, 0.51, 4.5, 27], "600 K": [0.046, 0.45, 4.2, 24], "900 K": [0.04, 0.39, 3.6, 21]}, "third": {"300 K": [0.037, 0.36, 3.2, 16], "600 K": [0.033, 0.33, 3.0, 15], "900 K": [0.028, 0.28, 2.6, 13]}}, "fermi_level_above_the_conduction_band_bottom_eV": {"300 K": [-0.06, 0.0, 0.12, 0.43], "600 K": [-0.18, -0.06, 0.1, 0.4], "900 K": [-0.33, -0.15, 0.06, 0.37]}, "conductivity_mass_in_electron_masses": {"300 K": [0.61, 0.61, 0.68, 1.1], "600 K": [0.66, 0.67, 0.72, 1.2], "900 K": [0.75, 0.76, 0.81, 1.4]}, "seebeck_mass_in_electron_masses": {"300 K": [0.58, 0.59, 0.62, 0.62], "600 K": [0.61, 0.62, 0.64, 0.71], "900 K": [0.65, 0.65, 0.68, 0.79]}, "highest_power_factor_over_relaxation_time_1e10_W_per_m_K2_s": {"300 K": 3.1, "600 K": 8.7, "900 K": 15}, "doping_at_that_power_factor_per_cm3": {"300 K": 4e+19, "600 K": 1e+20, "900 K": 2e+20}, "seebeck_coefficient_at_that_power_factor_microvolt_per_K": {"300 K": -130, "600 K": -131, "900 K": -148}, "gap_of_these_bands_eV": 2.89}, "ground_state": {"method": "r²SCAN+rVV10", "program": "dft", "energy_above_hull_meV_per_atom": 26, "magnetic_order": "none"}, "notes_on_the_results": {"notes": ["The bands are r²SCAN's, corrected by a fit to HSE06's own levels at 36 k-points. Near the edges the fit misses a point that is left out of it by about 3 meV, on average.", "The bands have a gap of 2.89 eV, against a gap of 2.38 eV in r²SCAN with spin–orbit coupling.", "Within 0.3 eV of their bottom, the conduction bands have minima at the zone-boundary point k = (0.5, 0, 0) (one valley). Here k is in the reciprocal axes of the conventional cell. Valleys with a barrier of under 15 meV between them count as one. Where two bands cross, the interpolation can make the crossing look like a valley.", "The sums count the calculated bands' states within 1.2 eV of the band edges, with BoltzTraP2's limit on the Fermi function's argument (fd._FD_XMAX) set to 60. For the second set, our script finds the mean squared velocity at each energy in bins of 0.005 meV, on up to eight randomly shifted k-meshes.", "BoltzTraP2 interpolated the bands from 535 k-points that symmetry leaves distinct, and misses further points near the edges by about 1 meV. The crystal's lattice planes lie up to 10.5 Å apart, so each k-point near a band edge was put on a line of 12 across the zone, at right angles to those planes. As a check, the sums were repeated with lines of half as many, and with a Fourier series that is smoother from one line to the next, each time with other random shifts. That changes the given tables of Seebeck coefficients and conductivities by 5% or less, with a coefficient's size taken as at least 86 μV/K and at most 500."]}, "run_times": {"this_property": ["r²SCAN single point, 2 runs (20 atoms): 10 s (24 k-points) and 17 s (90 k-points) on 4 vCPUs (Intel Xeon 6975P-C).", "r²SCAN single point with band energies, 3 runs (20 atoms, 24 k-points): from 11 s (bands at 17 k-points) to 36 s (bands at 78 k-points) on 4 vCPUs, summing to 65 s.", "r²SCAN+SOC single point with band energies, 10 runs (20 atoms, 24 k-points): from 16 s (bands at 4 k-points) to 3.3 min (bands at 84 k-points) on 16 vCPUs, summing to 15 min.", "Gaussian-process model of a hybrid's correction to the bands, 3 runs: 1 to 2 s each on 4 vCPUs (AMD EPYC), summing to 5 s.", "HSE06+SOC single point with band energies, 2 runs (20 atoms, 8 k-points, light settings): 3.4 min (bands at 12 k-points) and 5.7 min (bands at 18 k-points) on 32 vCPUs (AMD EPYC).", "BoltzTraP2, band interpolation and Boltzmann transport, 3 runs (20 atoms): from 12 s to 16 s (both of those: 15 bands, 535 irreducible k-points) on 4 vCPUs (AMD EPYC), summing to 41 s.", "BoltzTraP2, band interpolation and search for valleys (20 atoms, 15 bands, 204 irreducible k-points): 3 s on 4 vCPUs (AMD EPYC).", "Together these used 8.9 vCPU-hours."]}}